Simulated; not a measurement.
{"material": "amorphous Si₆₀La₂₄B₁₆ oxide", "nominal_atomic_percent": {"B": 5.71, "La": 8.57, "O": 64.29, "Si": 21.43}, "how_its_cells_were_made": "The learned potential PET-MAD-S 1.6 cooled 6 melts of about 98 atoms (starting temperature 4000 to 4500 K) at 110 to 120 K/ps, with its pressure corrected to DFT's, to 45% of their starting temperature, and then to 300 K in a few ps. VASP, in r²SCAN+rVV10 without spin, then relaxed each glass's atoms and volume at 0 K. Springs kept the hot anions from pairing. So fast a quench leaves more disorder than a real glass has, and the composition may really crystallise or unmix.", "cells": 6, "density": {"method": "The volume that VASP's r²SCAN+rVV10 gave after the learned potential's quench.", "known_error": "It was 4% from the measured density (root mean square) in 45 oxide glasses and dense films.", "g_per_cm3": 3.38}, "thermal_conductivity": {"method": "Calculated by the harmonic theory of Allen and Feldman, in r²SCAN+rVV10 without spin, by our plane-wave PAW DFT code. That relaxed each cell's atoms again at its volume, to 0.003 eV/Å, and found its force constants by perturbation theory, at 500 eV and Γ. They were interpolated to 4×4×4 wavevectors, with the long-ranged forces of the Born charges. A mode's diffusivity sums its couplings to the others by the heat flux, and we gave that sum's delta function a Gaussian's standard deviation of 1.4 to 1.5 meV, which is four spacings of the lower half of the modes. The modes have Bose–Einstein statistics, and the structure is frozen at every temperature. Anharmonicity, the long free paths of sound waves, any electrons' heat and a film's interfaces are left out.", "known_error": "It usually reads low, and it failed its check on films. For about 55 bulk oxide glasses at room temperature, it gave a median 0.8 of the measured value, and 0.65 to 1.1 for eight in ten. About a quarter of those were measured as diffusivities, which we multiplied by our own heat capacities. For 19 oxide and nitride films the median was 0.8 too, but that range was 0.5 to 1.6, and it predicted the changes between one laboratory's films no better than assuming none. In–Zn and In–Ga–Zn oxides read 0.45 to 0.75, and no oxide of Hf or Zr could be checked. Other temperatures are nearly unchecked, and the cold values can be much lower still, as Si₃N₄'s was at 100 K.", "numerical_tests": "In tests on three to fourteen oxide cells each, other k-points, a higher cutoff or HSE06 moved the value at 300 K by under 2%. Twice the atoms moved Al₂O₃'s by 2%, and SiO₂'s by −1 ± 8%. VASP's force constants, with our own sum, agreed within 3% in two cells.", "cautions": ["Some of these results are doubtful; see the notes after them."], "at_300_k_w_per_m_k": 0.643, "its_standard_error_over_the_cells": 0.02, "by_cell_at_300_k_w_per_m_k": {"1": 0.642, "2": 0.697, "3": 0.633, "4": 0.69, "5": 0.617, "6": 0.577}, "thermal_diffusivity_at_300_k_mm2_per_s": 0.348, "by_temperature_w_per_m_k": {"100 K": 0.351, "150 K": 0.464, "200 K": 0.543, "250 K": 0.6, "300 K": 0.643, "400 K": 0.703, "500 K": 0.742, "600 K": 0.767}, "notes_on_the_results": {"cautions": ["In cells 2 and 6, some interpolated modes away from Γ are imaginary, and are left out."]}}, "minimum_thermal_conductivity": {"method": "Cahill and Pohl's formula, for comparison, with the speeds of sound from Voigt's averages of VASP's r²SCAN+rVV10 elastic constants. For those a learned potential proposed how the ions follow a strain.", "known_error": "For about 75 oxides and nitrides, the value at 300 K was a median 1.0 times the measured one, and 0.7 to 1.6 for eight in ten. Such cells' Young's moduli average about a fifth under the measured ones, so the speeds are probably a tenth low.", "longitudinal_and_transverse_speeds_km_per_s": [4.83, 2.67], "at_300_k_w_per_m_k": 0.88, "at_high_temperature_w_per_m_k": 0.97}, "thermodynamics": {"method": "Our harmonic sums over the same r²SCAN+rVV10 modes of our DFT code, at constant volume.", "known_error": "They weren't checked against measurements. They leave out anharmonicity, expansion, the glass transition and the configurational entropy.", "heat_capacity_j_per_g_k": {"100 K": 0.226, "150 K": 0.331, "200 K": 0.416, "250 K": 0.487, "300 K": 0.546, "400 K": 0.635, "500 K": 0.695, "600 K": 0.737}, "vibrational_entropy_at_300_k_j_per_k_and_mole_of_atoms": 16.7, "zero_point_energy_mev_per_atom": 96.5}, "vibrations": {"method": "Our sums over the same harmonic r²SCAN+rVV10 modes and Allen–Feldman diffusivities of our DFT code, with the cells pooled. A participation ratio is 1 where all atoms share a mode's energy equally.", "known_error": "They weren't checked against measurements. In four cells of various glasses, VASP's wavenumbers agreed within about 5 cm⁻¹ (root mean square). So small a cell describes the lowest band poorly, and overstates a localised mode's participation ratio.", "columns": ["per cent of the modes", "their mean diffusivity in mm²/s", "per cent of the conductivity at 300 K", "their mean participation ratio at Γ", "per cent of the infrared intensity at Γ, by the Born charges of every cell"], "by_wavenumber_per_cm": {"0 to 100": [9.0, 0.623, 25.3, 0.22, 0.7], "100 to 200": [14.8, 0.422, 27.3, 0.38, 3.1], "200 to 300": [12.2, 0.331, 16.4, 0.4, 3.5], "300 to 400": [11.2, 0.305, 12.4, 0.4, 4.9], "400 to 500": [10.8, 0.286, 9.7, 0.41, 8.5], "500 to 600": [6.1, 0.166, 2.7, 0.27, 3.6], "600 to 700": [5.4, 0.137, 1.6, 0.23, 2.9], "700 to 800": [5.2, 0.169, 1.5, 0.24, 4.3], "800 to 900": [4.0, 0.087, 0.5, 0.14, 6.0], "900 to 1000": [6.1, 0.122, 0.7, 0.13, 18.0], "1000 to 1100": [7.5, 0.205, 1.2, 0.18, 21.7], "1100 to 1200": [4.1, 0.185, 0.5, 0.12, 9.1], "1200 to 1300": [1.3, 0.119, 0.1, 0.05, 4.3], "1300 to 1400": [1.1, 0.089, 0.0, 0.04, 5.2], "1400 to 1500": [1.1, 0.115, 0.0, 0.03, 3.9], "1500 to 1600": [0.1, 0.029, 0.0, 0.02, 0.4]}}, "dielectric_response": {"method": "Perturbation theory in r²SCAN+rVV10 by our DFT code, on a shifted 2×2×2 mesh, with the ions' part from the harmonic modes at Γ. One soft mode can dominate that part in a cell, so these are medians over every cell.", "known_error": "These weren't themselves checked against measurements. In 356 oxide cells both constants were a median 2% above those of a method in VASP, whose static constant erred by about 25% against measured oxides. That one was 1.6 to 1.8 times too high for five of nine films with much La or Zr, and only 0.4 to 0.6 of the four highest measured constants, those of Nb₂O₅, SrTa₂O₆, LaLuO₃ and a bismuth borate.", "electronic_dielectric_constant": 2.69, "static_dielectric_constant": 8.25, "mean_born_charges_e": {"B": 2.23, "La": 3.91, "O": -1.8, "Si": 3.25}}, "run_times": ["r²SCAN+rVV10 relaxation, perturbation theory with a field and Allen–Feldman sums in our DFT code, 6 runs (98 atoms): 326 to 496 s each on 16 vCPUs (AMD EPYC)."]}